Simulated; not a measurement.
{"formula": "CrRuRhSi", "space_group": "F-43m", "property": "optical response and colour of a metal", "method": {"name": "r²SCAN", "program": "dft", "known_error": "In our tests on 21 metals, its reflectance near 633 nm missed the measured one by 4 percentage points in the median, but by 19 to 28 in copper, TiN and AuAl₂, and in an earlier test by 38 in VN."}, "notes": ["The spectrum is that of independent particles, without local fields or spin–orbit coupling. The free electrons' damping isn't calculated, but taken as 0.1 eV. The transitions between bands are smeared by 0.1 eV, and their lifetimes, which would smooth peaks and dips, are left out.", "A reflectance is a flat surface's at normal incidence, and the colour is that of its mirror reflection in daylight. They and ε are means over polarisations. The film is free-standing and has that mean ε, and the sunlight is AM1.5G. The sphere is far smaller than the wavelength, and a value for a range is a mean over photon energy.", "These are the figures of the magnetic order that is given, and can change much with that order. The plasma energy and colour can be far off if the moments are false. Its magnetic order, with its orbitals, has less symmetry than the structure, and so adds to any difference between polarisations. Domains, or warmth, would average that part out.", "The lowest plasmon is taken as the first energy at which ε₁ rises through zero with an ε₂ under 2, or under 5 if that zero is sharp. The strongest peak of energy loss can lie far higher. Over 8 eV ε₁ often grazes zero, so the plasmon can be many eV wide, and another zero could have counted. Its energy hasn't been tested against measurement.", "The remaining notes are on the crystal's structure and ground state.", "r²SCAN puts the magnetic metals Cr, Fe and Co too low in energy beside many of their compounds, so one that has been made can seem unstable, most of all where that element is among its competing phases.", "r²SCAN can give a metal moments that are too large, or that the real one lacks, and can choose the wrong order."], "caution": "The crystal's structure or ground state is in some doubt; see the notes after the results.", "values": {"unscreened_plasma_energy_of_free_electrons_eV": 1.51, "polarisation_of_plasmon_and_onset": "in the direction in which the crystal conducts best", "lowest_plasmon_eV": 19.92, "interband_onset_eV": null, "reflectance_percent": {"450 nm": 52, "550 nm": 54, "633 nm": 55, "650 nm": 55}, "permittivity_at_633_nm": {"ε1": 13, "ε2": 29}, "interband_ε2": {"0.5 eV": 35, "0.75 eV": 17, "1 eV": 18, "1.25 eV": 18, "1.5 eV": 28, "2 eV": 28, "3 eV": 20, "5 eV": 13}, "colour_CIELAB": {"L*": 78, "a*": 0, "b*": 2, "C*": 2}, "sunlight_absorbed_by_an_opaque_piece_percent": 47, "daylight_through_a_10_nm_film_percent": 16, "width_of_hyperbolic_range_eV": null, "absorption_of_a_small_sphere_in_water_um2_per_um3": {"400 to 700 nm": 9.4, "700 to 1350 nm": 2.6}, "mean_interband_ε2_from_800_to_2500_nm": 21}, "structure": {"cell": {"a": 5.919}, "sites": [["Cr", "4a", 0, 0, 0], ["Ru", "4c", 0.25, 0.25, 0.25], ["Rh", "4d", 0.75, 0.75, 0.75], ["Si", "4b", 0.5, 0.5, 0.5]], "relaxed_in": "r²SCAN", "starting_structure": "a calculated one from the Alexandria database"}, "ground_state": {"method": "r²SCAN", "program": "dft", "energy_above_hull_meV_per_atom": 65, "magnetic_order": "antiferromagnetic"}, "notes_on_the_results": {"notes": ["The free electrons' plasma energy is 1.51 eV (1.8 at 39° from a, 1.8 at 37° from b and 0.5 at 55° from a). The plasmon is given for light polarised in the direction in which the crystal conducts best. That polarisation's ε₁ first rises through zero at 0.14 eV, but with an ε₂ of 176 that is too damped to count as a plasmon. The lowest zero that is sharp, or has little loss, is the plasmon at 19.92 eV.", "Up to 8 eV, the mean ε₂ of the transitions between bands has a local peak of 30 at 1.7 eV. For light polarised in the direction in which the crystal conducts best, the ε₂ of the transitions between bands is already over 1 at 0.3 eV, the lowest energy that is looked at, so no onset is given. A clear window, in which it stays under 1 just above the plasmon, is looked for only where the plasmon lies under 5 eV.", "At 633 nm, depending on the polarisation, the reflectance runs from 53 to 58%, a contrast of 5 points.", "The absorption of a small sphere of it in water has no strong, clear peak between 0.5 and 5 eV, but rises to 41 μm² per μm³ by 5 eV. The sphere's plasmon needs ε₁ near −3.5 and a small ε₂.", "From 0.36 eV to 0.60 eV, ε₁ is negative for one polarisation and positive for another, and that is the widest of several such stretches. But to count as hyperbolic it has to be larger in size than ε₂ in both, and no such range is 0.05 eV wide. Within that stretch it comes nearest at 0.44 eV, where ε is −10 + 62i at 35° from c and 20 + 27i at 55° from b.", "The order of its spins splits polarisations that the structure makes alike, so its contrast between polarisations and any hyperbolic range may owe something to that order, and aren't given as values.", "The remaining notes are on the crystal's structure and ground state.", "In its magnetic order, a distortion shifts atoms by up to 0.05 Å, which is averaged out in the structure that is given."]}, "run_times": {"this_property": ["r²SCAN single point with independent-particle optics (16 atoms, 1,024 k-points, 230 bands, k·p interpolation between the k-points, spin-polarised): 2.9 min on 16 vCPUs (AMD EPYC)."]}}